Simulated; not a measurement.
{"formula": "Ba2MgIn3Sn4", "space_group": "P-4m2", "property": "optical response and colour of a metal", "method": {"name": "r²SCAN", "program": "dft", "known_error": "In our tests on 21 metals, its reflectance near 633 nm missed the measured one by 4 percentage points in the median, but by 19 to 28 in copper, TiN and AuAl₂, and in an earlier test by 38 in VN."}, "notes": ["The spectrum is that of independent particles, without local fields or spin–orbit coupling. The free electrons' damping isn't calculated, but taken as 0.1 eV. The transitions between bands are smeared by 0.1 eV, and their lifetimes, which would smooth peaks and dips, are left out.", "A reflectance is a flat surface's at normal incidence, and the colour is that of its mirror reflection in daylight. They and ε are means over polarisations. The film is free-standing and has that mean ε, and the sunlight is AM1.5G. The sphere is far smaller than the wavelength, and a value for a range is a mean over photon energy.", "The lowest plasmon is taken as the first energy at which ε₁ rises through zero with an ε₂ under 2, or under 5 if that zero is sharp. The strongest peak of energy loss can lie far higher. Over 8 eV ε₁ often grazes zero, so the plasmon can be many eV wide, and another zero could have counted. Its energy hasn't been tested against measurement.", "The remaining notes are on the crystal's structure and ground state.", "r²SCAN puts grey tin, the reference for Sn, about 0.1 eV per atom too far below white tin, the metal (against the real difference in Mehl et al., arXiv:2010.07168). So a metal's formation energy can be about 0.1 eV too high for each Sn atom, as our fit to measured intermetallics also finds, with a wide scatter. That changes its energy above the hull only where elemental Sn is a competing phase."], "structure": {"cell": {"a": 5.257, "c": 11.284}, "sites": [["Ba", "2g", 0, 0.5, 0.2542], ["Mg", "1a", 0, 0, 0], ["In", "1b", 0.5, 0.5, 0], ["In", "2g", 0, 0.5, 0.6229], ["Sn", "1c", 0.5, 0.5, 0.5], ["Sn", "1d", 0, 0, 0.5], ["Sn", "2g", 0, 0.5, 0.8751]], "relaxed_in": "r²SCAN", "starting_structure": "a calculated one from the Alexandria database"}, "values": {"unscreened_plasma_energy_of_free_electrons_eV": 4.48, "least_unscreened_plasma_energy_over_polarisations_eV": 1.03, "polarisation_of_plasmon_and_onset": "across c", "lowest_plasmon_eV": 10.88, "interband_onset_eV": null, "reflectance_percent": {"450 nm": 61, "550 nm": 58, "633 nm": 56, "650 nm": 55}, "permittivity_at_633_nm": {"ε1": 5.3, "ε2": 26}, "interband_ε2": {"0.5 eV": 29, "0.75 eV": 24, "1 eV": 19, "1.25 eV": 16, "1.5 eV": 19, "2 eV": 26, "3 eV": 16, "5 eV": 4.7}, "colour_CIELAB": {"L*": 81, "a*": -1, "b*": -2, "C*": 3}, "sunlight_absorbed_by_an_opaque_piece_percent": 41, "daylight_through_a_10_nm_film_percent": 17, "width_of_hyperbolic_range_eV": 0.43, "absorption_of_a_small_sphere_in_water_um2_per_um3": {"400 to 700 nm": 12, "700 to 1350 nm": 5.3}, "mean_interband_ε2_from_800_to_2500_nm": 21}, "ground_state": {"method": "r²SCAN", "program": "dft", "energy_above_hull_meV_per_atom": 33, "magnetic_order": "none"}, "notes_on_the_results": {"notes": ["The free electrons' plasma energy is 4.48 eV (5.4 across c and 1.0 along c). The plasmon is given for light polarised across c, where the crystal conducts best. That polarisation's ε₁ first rises through zero at 1.55 eV, but with an ε₂ of 18 that is too damped to count as a plasmon. The lowest zero that is sharp, or has little loss, is the plasmon at 10.88 eV.", "Up to 8 eV, the mean ε₂ of the transitions between bands has a local peak of 27 at 2.1 eV. For light polarised across c, the ε₂ of the transitions between bands is already over 1 at 0.3 eV, the lowest energy that is looked at, so no onset is given. A clear window, in which it stays under 1 just above the plasmon, is looked for only where the plasmon lies under 5 eV.", "At 633 nm, depending on the polarisation, it reflects 54% across c and 58% along c, a contrast of 4 points.", "The absorption of a small sphere of it in water has no strong, clear peak between 0.5 and 5 eV, but rises to 108 μm² per μm³ by 5 eV. The sphere's plasmon needs ε₁ near −3.5 and a small ε₂.", "From 0.38 eV to 0.81 eV the crystal is hyperbolic: ε₁ is negative for one polarisation and positive for another, and in both larger in size than ε₂. The loss matters least at 0.55 eV, where ε is −73 + 53i across c and 22 + 17i along c. Its lower end is set by the positive ε₁, and just beyond it ε is 21 + 21i along c. Its upper end is set by the negative ε₁, and just beyond it ε is −33 + 33i across c."]}, "run_times": {"this_property": ["r²SCAN single point with independent-particle optics (10 atoms, 192 k-points, 48-point k-mesh for the optics, 158 bands, k·p interpolation between the k-points): 1.7 min on 4 vCPUs (AMD EPYC)."]}}